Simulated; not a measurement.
{"material": "amorphous As₄₇Ge₉Te₄₄", "nominal_atomic_percent": {"As": 47.0, "Ge": 9.0, "Te": 44.0}, "how_its_cells_were_made": "A learned potential (a NEP) cooled 6 melts of about 100 atoms (starting temperature 1200 K) at 0.7 K/ps, under 0.3 GPa, and another, PET-MAD, annealed them. VASP, in r²SCAN+rVV10 without spin, then relaxed each glass's atoms and volume at 0 K. The melts were cooled under a load, which was chosen to bring six trial glasses near their measured densities. So fast a quench leaves more disorder than a real glass has, and the composition may really crystallise or unmix.", "cell": "Number 4 of 6. One cell's values scatter about the glass's.", "atoms_in_the_cell": {"As": 48, "Ge": 9, "Te": 45}, "structure": {"method": "A learned potential's quench, last relaxed in r²SCAN+rVV10 by our DFT code.", "cubic_cell_side_angstrom": 14.765, "positions_angstrom": {"As": [[7.83, 11.77, 3.76], [11.76, 5.1, 0.03], [13.18, 8.17, 13.03], [6.26, 14.35, 11.84], [12.03, 1.3, 5.61], [2.77, 3.66, 14.01], [11.18, 10.97, 3.11], [4.12, 14.31, 10.57], [2.52, 1.54, 6.91], [9.15, 9.63, 3.71], [4.4, 13.91, 1.6], [5.72, 1.09, 13.78], [1.56, 6.96, 14.66], [8.54, 11.81, 13.06], [4.8, 2.99, 4.59], [13.92, 14.53, 5.05], [8.37, 3.65, 13.8], [8.36, 9.35, 13.02], [1.8, 0.04, 13.77], [8.93, 12.63, 10.74], [3.42, 5.25, 7.95], [2.45, 4.84, 4.92], [5.71, 1.74, 8.7], [12.02, 3.31, 4.09], [9.76, 1.71, 13.42], [2.04, 6.95, 9.03], [14.3, 3.64, 8.38], [1.77, 4.55, 11.91], [3.64, 6.19, 11.58], [14.08, 9.31, 7.63], [3.08, 2.81, 10.69], [4.73, 9.97, 3.73], [2.48, 0.72, 1.28], [6.09, 11.2, 5.43], [14.33, 8.3, 0.45], [6.32, 3.17, 12.51], [10.19, 6.83, 13.97], [1.13, 4.69, 0.78], [0.6, 0.13, 7.69], [5.12, 11.81, 13.28], [12.58, 12.6, 6.01], [3.83, 11.66, 0.64], [13.54, 13.9, 2.66], [9.19, 5.4, 12.22], [10.69, 12.39, 14.18], [4.74, 4.58, 10.0], [7.16, 1.6, 10.7], [13.31, 5.65, 12.98]], "Ge": [[7.16, 2.31, 6.78], [2.85, 5.11, 2.49], [2.01, 3.31, 8.53], [14.67, 11.35, 6.32], [11.12, 11.64, 10.22], [6.85, 8.94, 6.14], [1.19, 13.63, 2.22], [8.52, 9.05, 10.58], [1.39, 8.1, 6.96]], "Te": [[10.24, 14.7, 4.28], [1.95, 12.67, 7.26], [5.41, 13.94, 8.27], [3.32, 11.93, 11.37], [0.78, 0.22, 10.32], [5.1, 3.8, 2.11], [12.47, 13.32, 8.56], [4.75, 5.46, 13.91], [9.61, 2.22, 7.55], [11.56, 4.94, 11.15], [8.03, 0.36, 0.08], [12.68, 6.78, 1.82], [1.23, 12.29, 14.62], [9.52, 5.94, 3.25], [11.12, 10.08, 0.63], [0.09, 10.52, 9.86], [14.24, 1.26, 13.87], [7.31, 11.06, 9.45], [14.33, 6.06, 9.34], [12.09, 5.16, 6.01], [2.98, 7.66, 2.0], [8.7, 13.86, 6.44], [6.4, 4.6, 5.94], [8.23, 6.72, 0.97], [6.49, 10.78, 1.65], [12.84, 9.21, 4.12], [12.52, 12.42, 12.29], [9.78, 1.45, 10.76], [5.96, 7.63, 4.04], [7.36, 6.85, 9.82], [1.08, 2.59, 4.93], [3.3, 9.78, 6.4], [0.42, 10.61, 3.84], [0.74, 8.67, 11.82], [5.7, 9.25, 13.05], [9.48, 3.1, 3.47], [9.73, 5.06, 7.46], [9.45, 9.08, 6.28], [6.37, 0.72, 4.92], [3.21, 13.2, 3.87], [11.07, 9.05, 9.94], [13.7, 1.64, 1.81], [5.45, 8.32, 8.29], [0.44, 6.56, 5.05], [13.57, 2.17, 10.53]]}}, "density": {"method": "The volume that VASP's r²SCAN+rVV10 gave after the learned potential's quench.", "known_error": "It was about 4% under the measured density in 32 chalcogenide glasses and films.", "g_per_cm3": 5.15}, "thermal_conductivity": {"method": "Calculated by the harmonic theory of Allen and Feldman, in r²SCAN+rVV10 without spin, by our plane-wave PAW DFT code. That relaxed the cell's atoms again at its volume, to 0.003 eV/Å, and found its force constants by perturbation theory, at 300 eV and Γ. They were interpolated to 4×4×4 wavevectors, with the long-ranged forces of the Born charges. A mode's diffusivity sums its couplings to the others by the heat flux, and we gave that sum's delta function a Gaussian's standard deviation of 0.34 meV, which is four spacings of the lower half of the modes. The modes have Bose–Einstein statistics, and the structure is frozen at every temperature. Anharmonicity, the long free paths of sound waves, any electrons' heat and a film's interfaces are left out.", "known_error": "It usually reads low, and it failed its check on changes. For about 35 chalcogenide glasses and films at room temperature, it gave a median of about 0.75 of the measured value, and 0.6 to 1.15 for eight in ten. Most bulk selenides read about 0.7, as did Ge₂Sb₂Te₅, the best-measured film, while one laboratory's films and two Te-rich glasses mostly read high. It followed the changes among bulk Ge–Ga–Se glasses, but among like tellurides it did worse than assuming none. Other temperatures are unchecked, and many such glasses soften or crystallise below 600 K.", "at_300_k_w_per_m_k": 0.12, "along_x_y_and_z_at_300_k_w_per_m_k": [0.12, 0.104, 0.135], "by_temperature_w_per_m_k": {"100 K": 0.112, "150 K": 0.117, "200 K": 0.118, "250 K": 0.119, "300 K": 0.12, "400 K": 0.12, "500 K": 0.121, "600 K": 0.121}}, "dielectric_response": {"method": "Perturbation theory in r²SCAN+rVV10 by our DFT code, on one shifted k-point, with the ions' part from the harmonic modes at Γ. One soft mode can dominate that part in a cell.", "known_error": "These weren't checked against measurements, and defect levels in a quenched cell's gap can inflate them. In 99 chalcogenide cells the electronic constant was a median 6% above that of a method in VASP, and the static one 9%. In this cell, the program warned that the k-points may be too few for this response.", "electronic_dielectric_constant": 14.1, "static_dielectric_constant": 22.2, "mean_born_charges_e": {"As": 0.33, "Ge": 2.01, "Te": -0.76}}, "run_times": ["r²SCAN+rVV10 relaxation, perturbation theory with a field and Allen–Feldman sums in our DFT code (102 atoms): 2,994 s on 16 vCPUs (AMD EPYC)."]}